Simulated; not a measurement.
{"formula": "Ag7NiF12", "space_group": "R-3", "property": "Bader charges", "method": {"name": "r²SCAN+U (U = 2.4 eV on Ni), with Bader's analysis of the density", "program": "our DFT code", "known_error": "In our tests on over 100 crystals, our DFT code's and VASP's mean charges of an element differed by 0.01 e in the median, and by about 0.3 e at most, in perchlorates, where our DFT code's match a calculation with all the electrons."}, "notes": ["Sites are numbered by element in the order of the structure's list, and are given only where an element's atoms differ by 0.05 e or more.", "A Bader charge is not an oxidation state: in a salt it's usually smaller, and in an alloy it also counts how the atoms share the space.", "Our own script averages the atoms' charges, and gives any maximum of the density on a bond between two like atoms of a non-metal or metalloid to those atoms.", "The remaining notes are on the crystal's structure and ground state.", "r²SCAN+U can choose the wrong magnetic order, or give one to a crystal that really has none."], "caution": "Some of these results are doubtful; see the notes after them.", "structure": {"cell": {"a": 15.493, "c": 5.869}, "sites": [["Ag", "3a", 0, 0, 0], ["Ag", "18f", 0.076, 0.2454, 0.5053], ["Ni", "3b", 0, 0, 0.5], ["F", "18f", 0.0467, 0.6031, 0.0202], ["F", "18f", 0.0458, 0.9247, 0.6967]], "relaxed_in": "r²SCAN+U (U = 2.4 eV on Ni)", "starting_structure": "a calculated one from the Alexandria database"}, "values": {"mean_charges_e": null}, "ground_state": {"method": "r²SCAN+U", "program": "our DFT code", "energy_above_hull_meV_per_atom": 93, "magnetic_order": "ferromagnetic"}, "notes_on_the_results": {"notes": ["A run for this analysis departs from the ground state's: a moment differs by 0.30 μB. So one of the two isn't converged, or they are in different states. For that reason its figures, which follow, don't count as the crystal's values.", "Bader charges, in e, as each element's mean: Ag +0.99, Ni +1.46 and F −0.70.", "Where an element's atoms differ, their charges by site are: Ag1 +0.90, Ag2 +1.00, F1 −0.66 and F2 −0.73.", "The atoms' regions have mean volumes, in Å³, of: Ag 20.4, Ni 8.3 and F 14.9. They leave out 19% of the cell, where the density is under 0.001 electrons per bohr³.", "The remaining notes are on the crystal's structure and ground state.", "The ground state's Fermi level lies about 0.6 eV below a gap of about 1.5 eV, with 3 holes between them for every 20 atoms.", "The crystal comes out as a metal with its U, which suits insulators: a U favours moments, and an order of charges or orbitals that would open a gap can be missed."]}, "run_times": {"this_property": ["Our DFT code, r²SCAN+U single point with Bader charges (20 atoms, 320 k-points, spin-polarised): 3.0 min on 16 vCPUs (AMD EPYC)."]}}